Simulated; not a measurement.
{"formula": "Tl2PuS3", "space_group": "P2_1/m", "property": "magnetic ordering temperature, exchange couplings and magnons", "method": {"name": "r²SCAN+rVV10 fit to collinear orders' energies, with a classical Monte Carlo", "program": "The DFT code and UppASD 6.0.2", "known_error": "Our tests had too few crystals with such spins to give its error."}, "notes": ["The couplings are from the energies of collinear orders, with the relaxed crystal held. 14 runs were made, in cells of up to 24 atoms. The k-meshes have 30 to 60 points.", "The Curie–Weiss temperature is much rougher than an ordering temperature, and can have the wrong sign where couplings compete.", "With the same couplings, quantum spins S would have mean-field and Curie–Weiss temperatures (S + 1)/S times as large as these classical ones.", "The remaining notes are on the crystal's structure and ground state.", "A partly filled 5f shell has several states in r²SCAN, and a calculation can end in one that is up to 0.1 eV per atom above the lowest, with another gap and another ranking of the magnetic orders.", "r²SCAN puts the filled 5f levels of plutonium too high and the empty ones too low, so the real gap may be much wider than r²SCAN's.", "r²SCAN+rVV10 can choose the wrong magnetic order, or give one to a crystal that really has none."], "caution": "Some of these results are doubtful; see the notes after them.", "structure": {"cell": {"a": 7.864, "b": 4.08, "c": 10.28, "beta": 94.48}, "sites": [["Tl", "2e", 0.0628, 0.25, 0.1643], ["Tl", "2e", 0.7579, 0.25, 0.5049], ["Pu", "2e", 0.4197, 0.25, 0.8328], ["S", "2e", 0.1314, 0.25, 0.6903], ["S", "2e", 0.4551, 0.25, 0.3], ["S", "2e", 0.6932, 0.25, 0.0164]], "relaxed_in": "r²SCAN+rVV10", "starting_structure": "a calculated one from the Open Quantum Materials Database"}, "values": {"neel_temperature_K": null}, "ground_state": {"method": "r²SCAN+rVV10", "program": "dft", "energy_above_hull_meV_per_atom": 25, "magnetic_order": "antiferromagnetic"}, "notes_on_the_results": {"notes": ["Because of the f moments of Pu, none of the figures below is given as a value.", "They are fitted to E = −Σ J e·e over pairs of unit vectors, so a positive J favours parallel spins. There are 5 couplings, out to 7.9 Å, which take in those of longer bonds. Of the couplings, 2 are too small to tell from none, and taken as none. The fit has no separate term for one bond within that reach, at 7.08 Å, so its coupling is either missing or taken in by others. The model lacks a coupling between spins two steps apart along a row of neighbours, at 8.2 Å, which no order in a merely doubled cell can show. The fit misses the energies by 0.76 meV per spin, where those energies span 26 meV per spin. So large a misfit could hide weak couplings that matter, so the results are rough. The spins are Pu 4.0 μB, by the orders' net moments. Spin–orbit coupling is left out, and the functional describes the f moments of Pu badly, so what follows may be far from the truth.", "The chief couplings in meV, each with the first atom's number of such neighbours and how their spins lie: Pu–Pu −0.9 (2 at 4.08 Å, parallel), +12.3 (2 at 4.11 Å, parallel), −0.7 (2 at 7.34 Å, opposed).", "All of one atom's couplings add up to: Pu +24.1 meV. In such a sum each counts as positive where it favours this order. In the model, parallel spins lie 1.4 meV per spin above this order, with the structure held.", "In the model this order is stable against every small turn, so no spiral, canting or other order lies lower. But the coupling that the model lacks, two steps along a row, can turn such an order into a spiral, and usually lowers the ordering temperature. So a spiral isn't ruled out for the crystal.", "In a classical Monte Carlo (UppASD) it orders at 19 K, against 93 K in mean field. In one direction its order has next to no stiffness, since its layers or chains are hardly coupled or since couplings cancel, and a lone layer or chain of such spins never quite orders. So the Monte Carlo's figure is only an estimate: the temperature at which the order spreads across the finite sample that was simulated, or across one of its layers. Whether and where the real crystal orders would depend on its anisotropy and on quantum fluctuations, which are left out. The Curie–Weiss temperature is +83 K for these classical spins.", "Magnons, by UppASD's linear spin-wave theory without anisotropy: their band is 25 meV wide, and long waves travel at 1.0 km/s in the fastest direction. The long waves' speed in the slowest direction couldn't be settled.", "The remaining notes are on the crystal's structure and ground state.", "The ground state's moments on plutonium are the spins alone, without the orbital moments that spin–orbit coupling brings. The real moments on plutonium, and their order, may be quite different, or they may vanish."]}, "run_times": {"this_property": ["r²SCAN+rVV10 single point, 14 runs (spin-polarised): from 29 s (12 atoms, 60 k-points) to 1.9 min (24 atoms, 30 k-points) on 16 vCPUs, summing to 16 min.", "UppASD, classical Heisenberg Monte Carlo temperature scan with the model's ground state and spin waves (4 spins and 12 couplings per cell, supercells of some thousands of spins): 32 s on 16 vCPUs (Intel Xeon).", "Together these used 4.4 vCPU-hours."]}}